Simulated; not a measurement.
{"property": "binding energies and charge levels of a defect pair", "host": "wurtzite AlN", "formula": "AlN", "space_group": "P6_3mc", "defect": "B on a site of Al next to Ga on a site of Al", "symbol": "B_Al–Ga_Al", "method": "The defects' values and the gaps are calculated by DFT, and not measured. The main ones are the hybrid HSE06's, with PBE0's and r²SCAN's beside them where those were obtained. The program is the DFT code, a plane-wave PAW code, at 420 eV, with one mean-value k-point in each supercell. In every functional the cell is held at r²SCAN's lattice, and the host's sites and the distances between them are r²SCAN's. At each charge r²SCAN relaxed many starts in the small cell (sites, bonds made or broken, spins and random moves), and the best of those in the main cell. HSE06 then relaxed the best few at the charges that might be stable, with further starts where a carrier might settle on one atom. PBE0, whose gap is wider, relaxed HSE06's lowest states again. Charged cells have Kumagai and Oba's correction (Phys. Rev. B 89, 195205), by our own code, with the static permittivity. Band edges are the perfect crystal's in the same functional, a hybrid's from a coarse mesh plus r²SCAN's change to a fine one, and they aren't shifted to the measured gap. As a check of the size, r²SCAN's lowest structures were relaxed again in the large cell. There is no spin–orbit coupling, dispersion term or vibrational energy. Each run's spin is collinear and fixed. Open shells with no net spin were tried only on dangling bonds in a covalent crystal, or where some moments had turned over by themselves. Holes on separate anions were mostly tried only with parallel spins, so their net spin is undecided.", "known_error": "Against 60 measured levels of pairs, most of them in Si and none a deep one in an oxide, this method's HSE06 missed by 0.09 eV on average and by at most 0.42, so close levels or spins may be in the wrong order, and 14 of the 60 came out metastable or at or beyond a band's edge. Against 18 measured binding energies HSE06 missed by 0.21 eV on average and by at most 0.74, nearly always binding too strongly. Other functionals' values weren't checked against measurements. Levels in wide-gap oxides and nitrides are probably less sure, since they move with the share of exact exchange. The large cell moved about 95% of r²SCAN's levels and bindings by 0.09 eV or less, though it tends to move a layered host's further. Searching 61 defects again, with three times the random moves, found a lower state in HSE06 for 5 of them, by 0.2 to 0.5 eV, and at 7 of 183 stable charges.", "definitions": "The two parts are nearest neighbours of their kinds of site, and an interstitial lies beside its partner or on an atom beside it. A binding energy is the separate parts' energy less the pair's, so it's positive where they attract. At a fixed charge the parts share it in the cheapest way that their counted states allow, which may leave a hole (h⁺) or an electron (e⁻) to the crystal. At a given Fermi level each has its own stable charge, and electrons come and go at that level. A neutral defect is the lowest of its neutral state and its charged ones with their carriers given to the crystal, at the band's edge or self-trapped. Each charge has the lowest sites, shape and spin that were found for it, so a level may join states on unlike sites. Levels are thermodynamic. Stable charges, structures and unlabelled values are HSE06's. A level at or just beyond an edge is of a localised state, and may lie inside the real gap, above all where HSE06's is too narrow. Another functional's values are for the same charges, from its own valence band, and may lie outside its own gap. They're left out where no such state was obtained in it, or its lowest isn't counted. A state isn't counted if a carrier has over 30% of its weight spread on the far half of the atoms, so shallow, hydrogen-like levels are missing, and such a donor or acceptor shows as charged across the gap. Nor is one in which the host breaks down at an extreme charge, by joining its anions with more holes than the parts bring or by further atoms leaving their sites, though most that have a milder charge's shape do count, as do most pairs with v_O at +2. Such states weren't searched in full. A state's energy is its cell's less the perfect cell's, with its electrons exchanged at the valence band's top and no reservoir for its atoms. Its nearest atoms are in Å from its middle. An atom's moment is the spin in its share of the cell, which can be a neighbour's dangling bond's. A small v is a vacancy.", "notes_with_values_in_HSE06_unless_they_name_another_method": [], "band_gap_eV": {"HSE06": 5.6, "PBE0": 6.32, "r2SCAN": 4.88}, "binding_energies": {"at_fixed_charge": [{"reaction": "B_Al(+1) + Ga_Al(0) → B_Al–Ga_Al(+1)", "binding_eV": {"HSE06": 0.06, "PBE0": 0.06, "r2SCAN": 0.09, "r2SCAN_in_the_large_cell": 0.08}}, {"reaction": "B_Al(0) + Ga_Al(0) → B_Al–Ga_Al(0)", "binding_eV": {"HSE06": 0.07, "PBE0": 0.07, "r2SCAN": 0.08, "r2SCAN_in_the_large_cell": 0.07}}], "by_fermi_level_in_HSE06": [{"fermi_level": "the valence band's top", "reaction": "B_Al(+1) + Ga_Al(0) → B_Al–Ga_Al(+1)", "binding_eV": {"HSE06": 0.06}}, {"fermi_level": "mid-gap", "reaction": "B_Al(0) + Ga_Al(0) → B_Al–Ga_Al(0)", "binding_eV": {"HSE06": 0.07}}, {"fermi_level": "the conduction band's bottom", "reaction": "B_Al(0) + Ga_Al(0) → B_Al–Ga_Al(0)", "binding_eV": {"HSE06": 0.07}}], "between_neutral_defects_in_HSE06": {"binding_eV": {"HSE06": 0.07}, "with_their_carriers_in_the_crystal": []}, "further_apart_in_r2SCAN": {"charge": 0, "about": "Some pairings beyond nearest neighbours, on the nearest pair's kinds of site, each relaxed once at its spin, with no search. A negative energy means that it's bound more strongly.", "pairings": [{"sites_apart_Å": 4.37, "energy_above_the_nearest_pair_eV": {"r2SCAN": 0.08}}]}}, "stable_charges_in_HSE06": [1, 0], "charge_transition_levels": [{"transition": "(+1/0)", "above_valence_band_eV": {"HSE06": 0.53, "PBE0": 0.91, "r2SCAN": 0.05, "r2SCAN_in_the_large_cell": 0.05}, "below_conduction_band_in_HSE06_eV": 5.07}], "parts_alone": {"B_Al": {"stable_charges_in_HSE06": [1, 0], "charge_transition_levels": [{"transition": "(+1/0)", "above_valence_band_eV": {"HSE06": 0.54, "PBE0": 0.92, "r2SCAN": 0.04, "r2SCAN_in_the_large_cell": 0.04}, "below_conduction_band_in_HSE06_eV": 5.06}]}, "Ga_Al": {"stable_charges_in_HSE06": [0], "charge_transition_levels": []}}, "states": [{"method": "HSE06", "charge": 2, "stable_for_fermi_levels_eV": null, "net_spin_μB": 0, "structure": "One B lies 0.48 Å from a 4-fold site of Al, with 3 N at 1.53 Å. One Ga lies on a 4-fold site of Al, with 4 N at 1.91 to 2.02 Å. Those two atoms are 3.10 Å apart.", "energy_eV": {"HSE06": -2859.035}, "of_which_Kumagai_Oba_correction_eV": 0.713}, {"method": "HSE06", "charge": 1, "stable_for_fermi_levels_eV": [0.0, 0.53], "net_spin_μB": 1, "structure": "One Ga lies on a 4-fold site of Al, with 4 N at 1.93 to 2.04 Å. One B lies 0.52 Å from a 4-fold site of Al, with 3 N at 1.52 to 1.53 Å. Those two atoms are 3.11 Å apart. Its largest moments, in μB, are 0.81 on N.", "energy_eV": {"HSE06": -2859.998}, "of_which_Kumagai_Oba_correction_eV": 0.195, "nearest_atoms": ["Ga 1.53 -0.25 -0.08", "B -1.53 0.25 0.08", "N -0.23 0.62 -0.61", "N -2.85 0.60 -0.59", "N -1.52 -0.15 1.55", "N 1.59 -2.07 -0.72", "N 1.58 -0.23 1.85", "N 3.14 0.67 -0.70", "N -1.52 -2.30 -0.79"], "next_state_found": {"method": "HSE06", "higher_by_eV": {"HSE06": 0.03}, "net_spin_μB": 1, "structure": "One Ga lies on a 4-fold site of Al, with 4 N at 1.92 to 2.00 Å. One B lies 0.51 Å from a 4-fold site of Al, with 3 N at 1.52 to 1.53 Å. Those two atoms are 2.82 Å apart. Its largest moments, in μB, are 0.81 on N."}}, {"method": "HSE06", "charge": 0, "stable_for_fermi_levels_eV": [0.53, 5.6], "net_spin_μB": 0, "structure": "One B lies on a 4-fold site of Al, with 4 N at 1.65 to 1.68 Å. One Ga lies on a 4-fold site of Al, with 4 N at 1.92 to 1.98 Å. Those two atoms are 3.04 Å apart.", "energy_eV": {"HSE06": -2859.47}, "of_which_Kumagai_Oba_correction_eV": 0, "nearest_atoms": ["B -0.76 0.44 1.24", "Ga 0.76 -0.44 -1.24", "N -0.76 0.44 2.89", "N 0.61 -0.35 0.74", "N -0.75 2.01 0.68", "N -2.13 -0.36 0.68", "N -0.79 0.45 -1.94", "N 0.79 -2.28 -1.88", "N 2.37 0.45 -1.88"]}, {"method": "HSE06", "charge": -1, "stable_for_fermi_levels_eV": null, "net_spin_μB": 1, "structure": "One Ga lies on a 4-fold site of Al, with 4 N at 1.99 to 2.07 Å. One B lies on a 4-fold site of Al, with 4 N at 1.56 to 1.70 Å. Those two atoms are 3.10 Å apart. Its largest moments, in μB, are 0.23 on Ga, 0.13 on N and 0.11 on N.", "energy_eV": {"HSE06": -2853.453}, "of_which_Kumagai_Oba_correction_eV": 0.196}, {"method": "HSE06", "charge": -2, "stable_for_fermi_levels_eV": null, "net_spin_μB": 0, "structure": "One Ga lies on a 4-fold site of Al, with 4 N at 2.05 to 2.65 Å. One B lies 0.67 Å from a 4-fold site of Al, with 3 N at 1.38 to 1.57 Å. Those two atoms are 3.46 Å apart.", "energy_eV": {"HSE06": -2848.186}, "of_which_Kumagai_Oba_correction_eV": 0.798}, {"method": "HSE06", "charge": -3, "stable_for_fermi_levels_eV": null, "net_spin_μB": 1, "structure": "One B lies 0.82 Å from a 4-fold site of Al, with 3 N at 1.46 to 1.59 Å and 2 Al at 2.37 to 2.38 Å. One Ga lies on a 4-fold site of Al, with 3 N at 2.07 to 2.09 Å. Those two atoms are 3.31 Å apart. Of the host's other atoms, these have drawn together: N–Al from 3.08 to 2.02 Å. Its largest moments, in μB, are 0.39 on B.", "energy_eV": {"HSE06": -2841.63}, "of_which_Kumagai_Oba_correction_eV": 1.598}], "search": {"charges_tried": [-4, -3, -2, -1, 0, 1, 2, 3, 4], "r2SCAN_relaxations_in_the_small_cell": 509, "r2SCAN_relaxations_in_the_main_cell": 60, "HSE06_relaxations": 26}, "host_crystal": {"lattice": "relaxed in r²SCAN", "primitive_cell_Å": ["3.1066 0.0000 0.0000", "-1.5533 2.6904 0.0000", "0.0000 0.0000 4.9785"], "atoms_Å": ["Al 0.0000 1.7936 0.0010", "Al 1.5533 0.8968 2.4902", "N 0.0000 1.7936 1.9008", "N 1.5533 0.8968 4.3900"], "static_permittivity_in_r2SCAN_xx_yy_zz": [7.7, 7.7, 9.1], "supercells": {"small": {"atoms": 72, "nearest_image_Å": 9.6}, "main": {"atoms": 160, "nearest_image_Å": 12.4, "matrix": [[-4, 0, 0], [1, -2, 2], [2, 5, 0]], "k_point": [0.188, 0.145, 0.25]}, "large": {"atoms": 320, "nearest_image_Å": 15.9}}}, "run_times": ["search of many r²SCAN relaxations, four at a time, in the small cell, 11 runs (72 atoms): 433 to 771 s each on 16 vCPUs (AMD EPYC).", "r²SCAN relaxation, in the main cell, 64 runs: 26 to 184 s each on 8 vCPUs (AMD EPYC).", "HSE06 band edges, in the primitive cell (4 atoms): 8 s on 32 vCPUs (AMD EPYC).", "r²SCAN band edges, in the primitive cell, 2 runs (4 atoms): 6 to 10 s each on 32 vCPUs (AMD EPYC).", "HSE06 relaxation, in the main cell, 27 runs: 5 to 11 s each on one H100.", "r²SCAN relaxation, in the large cell: 29 s on 32 vCPUs (AMD EPYC).", "r²SCAN relaxation, in the large cell, 3 runs: 4 to 6 s each on one H100.", "PBE0 relaxation, in the main cell, 4 runs: 4 to 7 s each on one H100.", "PBE0 band edges, in the primitive cell (4 atoms): 9 s on 32 vCPUs (AMD EPYC)."]}